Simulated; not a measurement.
{"formula": "Co3Ni2", "space_group": "R-3m", "property": "optical response and colour of a metal", "method": {"name": "r²SCAN", "program": "dft", "known_error": "In our tests on 21 metals, its reflectance near 633 nm missed the measured one by 4 percentage points in the median, but by 19 to 28 in copper, TiN and AuAl₂, and in an earlier test by 38 in VN."}, "notes": ["The spectrum is that of independent particles, without local fields or spin–orbit coupling. The free electrons' damping isn't calculated, but taken as 0.1 eV. The transitions between bands are smeared by 0.1 eV, and their lifetimes, which would smooth peaks and dips, are left out.", "A reflectance is a flat surface's at normal incidence, and the colour is that of its mirror reflection in daylight. They and ε are means over polarisations. The film is free-standing and has that mean ε, and the sunlight is AM1.5G. The sphere is far smaller than the wavelength, and a value for a range is a mean over photon energy.", "These are the figures of the magnetic order that is given, and can change much with that order. The plasma energy and colour can be far off if the moments are false.", "The lowest plasmon is taken as the first energy at which ε₁ rises through zero with an ε₂ under 2, or under 5 if that zero is sharp. The strongest peak of energy loss can lie far higher. Over 8 eV ε₁ often grazes zero, so the plasmon can be many eV wide, and another zero could have counted. Its energy hasn't been tested against measurement.", "The remaining notes are on the crystal's structure and ground state.", "r²SCAN puts the magnetic metals Cr, Fe and Co too low in energy beside many of their compounds, so one that has been made can seem unstable, most of all where that element is among its competing phases.", "r²SCAN can give a metal moments that are too large, or that the real one lacks, and can choose the wrong order."], "structure": {"cell": {"a": 2.465, "c": 30.355}, "sites": [["Co", "3a", 0, 0, 0], ["Co", "6c", 0, 0, 0.4], ["Ni", "6c", 0, 0, 0.2001]], "relaxed_in": "r²SCAN", "starting_structure": "a calculated one from the Alexandria database"}, "values": {"unscreened_plasma_energy_of_free_electrons_eV": 7.13, "least_unscreened_plasma_energy_over_polarisations_eV": 6.44, "polarisation_of_plasmon_and_onset": "across c", "lowest_plasmon_eV": 11.9, "interband_onset_eV": null, "reflectance_percent": {"450 nm": 63, "550 nm": 65, "633 nm": 66, "650 nm": 67}, "permittivity_at_633_nm": {"ε1": -11, "ε2": 21}, "interband_ε2": {"0.5 eV": 89, "0.75 eV": 49, "1 eV": 31, "1.25 eV": 26, "1.5 eV": 24, "2 eV": 21, "3 eV": 15, "5 eV": 4.0}, "plasmonic_quality_−ε1/ε2_at_633_nm": 0.51, "colour_CIELAB": {"L*": 84, "a*": 1, "b*": 2, "C*": 2}, "sunlight_absorbed_by_an_opaque_piece_percent": 27, "daylight_through_a_10_nm_film_percent": 20, "width_of_hyperbolic_range_eV": 0.0, "absorption_of_a_small_sphere_in_water_um2_per_um3": {"400 to 700 nm": 13, "700 to 1350 nm": 3.5}, "mean_interband_ε2_from_800_to_2500_nm": 39}, "ground_state": {"method": "r²SCAN", "program": "dft", "energy_above_hull_meV_per_atom": 31, "magnetic_order": "ferromagnetic"}, "notes_on_the_results": {"notes": ["The free electrons' plasma energy is 7.13 eV (7.5 across c and 6.4 along c). The plasmon is given for light polarised across c, where the crystal conducts best. That polarisation's ε₁ first rises through zero at 10.59 eV, but with an ε₂ of 2.2 that is too damped to count as a plasmon. With such a loss a zero counts only if its width is under a fifth of its energy, and this one's width is 6.14 eV. The lowest zero that is sharp, or has little loss, is the plasmon at 11.90 eV.", "Up to 8 eV, the mean ε₂ of the transitions between bands has a local peak of 5.5 at 6.9 eV. For light polarised across c, the ε₂ of the transitions between bands is already over 1 at 0.3 eV, the lowest energy that is looked at, so no onset is given. A clear window, in which it stays under 1 just above the plasmon, is looked for only where the plasmon lies under 5 eV.", "At 633 nm, depending on the polarisation, it reflects 68% across c and 63% along c, a contrast of 5 points.", "The absorption of a small sphere of it in water has no strong, clear peak between 0.5 and 5 eV, but rises to 131 μm² per μm³ by 5 eV. The sphere's plasmon needs ε₁ near −3.5 and a small ε₂.", "The remaining notes are on the crystal's structure and ground state.", "Another structure of this formula, one built by analogy with a form of Fe₃Ni₂, in space group P4/mmm, lies 11 meV per atom below the crystal."]}, "run_times": {"this_property": ["r²SCAN single point with independent-particle optics (5 atoms, 1,600 k-points, 44 empty bands, spin-polarised): 30 min on 4 vCPUs (AMD EPYC)."]}}